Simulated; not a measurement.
{"formula": "Ba6Al4(B6O13)(B6O14)(BO3)2", "space_group": "P-1", "property": "relaxed structure and ground state", "method": {"name": "PBE0", "program": "dft", "in_general": "The crystal is relaxed with density functional theory in a plane-wave PAW code, using PBE0, a hybrid functional with a quarter of exact exchange, with spin. DFT starts from a learned potential's guess (PET-MAD or PET-OMat) where that lies near the starting structure, and from the starting structure too where the guess goes far. A few collinear magnetic orders are tried wherever a moment survives, and the relaxation keeps the starting symmetry unless such an order lowers it. All this is at 0 K, for perfectly ordered crystals, without zero-point energy, spin–orbit coupling, a Hubbard U or long-range dispersion forces. Here r²SCAN relaxes each crystal first and searches its magnetic orders. PBE0 then relaxes it again on a coarser k-mesh, and its energy is corrected to the usual mesh by the change that r²SCAN shows between the two. In HSE06, where we tested it, that leaves an error of about 2 meV per atom in an insulator, and up to 20 in a metal. Where both functionals give a crystal no moments and a gap of over 0.15 eV, and r²SCAN shows that the coarser mesh displaces its structure, that is corrected in the same way."}, "structure": {"cell": {"a": 7.038, "b": 13.971, "c": 14.739, "alpha": 86.81, "beta": 88.98, "gamma": 83.85}, "sites": [["Ba", "2i", 0.0455, 0.144, 0.243], ["Ba", "2i", 0.0547, 0.6381, 0.242], ["Ba", "2i", 0.208, 0.9027, 0.4539], ["Ba", "2i", 0.2141, 0.4072, 0.4526], ["Ba", "2i", 0.4252, 0.8856, 0.1757], ["Ba", "2i", 0.4349, 0.3905, 0.172], ["Al", "2i", 0.0516, 0.5918, 0.9661], ["Al", "2i", 0.0628, 0.1801, 0.9576], ["Al", "2i", 0.2822, 0.6416, 0.627], ["Al", "2i", 0.289, 0.1397, 0.628], ["B", "2i", -0.0012, 0.6091, 0.7702], ["B", "2i", 0.0103, 0.1154, 0.7742], ["B", "2i", 0.159, 0.6694, 0.445], ["B", "2i", 0.1619, 0.1671, 0.4468], ["B", "2i", 0.229, 0.3682, 0.9334], ["B", "2i", 0.2538, 0.8615, 0.925], ["B", "2i", 0.4134, 0.4458, 0.6487], ["B", "2i", 0.4198, 0.119, 0.0348], ["B", "2i", 0.4267, 0.624, 0.0355], ["B", "2i", 0.427, 0.9442, 0.6496], ["B", "2i", 0.4323, 0.7227, 0.3393], ["B", "2i", 0.431, 0.2259, 0.3391], ["B", "2i", 0.4728, 0.3738, 0.8034], ["B", "2i", 0.4988, 0.1268, 0.199], ["O", "2i", 0.0437, 0.367, 0.141], ["O", "2i", 0.0457, 0.8435, 0.1432], ["O", "2i", 0.0704, 0.8558, 0.9476], ["O", "2i", 0.0708, 0.5931, 0.4247], ["O", "2i", 0.0796, 0.0905, 0.4217], ["O", "2i", 0.0803, 0.3039, 0.9646], ["O", "2i", 0.0951, 0.9482, 0.2602], ["O", "2i", 0.1097, 0.4492, 0.271], ["O", "2i", 0.115, 0.4607, 0.9501], ["O", "2i", 0.1434, 0.6545, 0.7261], ["O", "2i", 0.1664, 0.1504, 0.7314], ["O", "2i", 0.1625, 0.1929, 0.5357], ["O", "2i", 0.1733, 0.6998, 0.5316], ["O", "2i", 0.2312, 0.7263, 0.3738], ["O", "2i", 0.2369, 0.2285, 0.3806], ["O", "2i", 0.2889, 0.6239, 0.9731], ["O", "2i", 0.2954, 0.1196, 0.9664], ["O", "2i", 0.2897, 0.3526, 0.8412], ["O", "2i", 0.309, 0.8586, 0.8361], ["O", "2i", 0.3437, 0.522, 0.5938], ["O", "2i", 0.3534, 0.0201, 0.5959], ["O", "2i", 0.3742, 0.1039, 0.1243], ["O", "2i", 0.3964, 0.5987, 0.1258], ["O", "2i", 0.3909, 0.8709, 0.99], ["O", "2i", 0.3965, 0.3534, 0.994], ["O", "2i", 0.4082, 0.2098, 0.2414], ["O", "2i", 0.4248, 0.7066, 0.2416], ["O", "2i", 0.4415, 0.854, 0.6171], ["O", "2i", 0.4473, 0.3571, 0.613], ["O", "2i", 0.4482, 0.4587, 0.738], ["O", "2i", 0.4855, 0.9576, 0.7364], ["O", "2i", 0.4954, 0.8155, 0.3534], ["O", "2i", 0.4998, 0.6823, 0.6511]], "relaxed_in": "PBE0", "starting_structure": "a measured one from the Crystallography Open Database", "before_relaxation": {"space_group": "P-1", "cell": {"a": 7.007, "b": 13.88, "c": 14.702, "alpha": 86.48, "beta": 88.99, "gamma": 83.46}, "sites": [["Ba", "2i", 0.0414, 0.1458, 0.2423], ["Ba", "2i", 0.0496, 0.6409, 0.242], ["Ba", "2i", 0.2122, 0.9055, 0.4539], ["Ba", "2i", 0.2159, 0.408, 0.4531], ["Ba", "2i", 0.428, 0.8879, 0.175], ["Ba", "2i", 0.4365, 0.3904, 0.172], ["Al", "2i", 0.0504, 0.5927, 0.965], ["Al", "2i", 0.0606, 0.1786, 0.9574], ["Al", "2i", 0.2824, 0.6418, 0.6267], ["Al", "2i", 0.2862, 0.1408, 0.6279], ["B", "2i", 0.0008, 0.6096, 0.7693], ["B", "2i", 0.009, 0.1146, 0.7731], ["B", "2i", 0.1579, 0.671, 0.4459], ["B", "2i", 0.1603, 0.1692, 0.4467], ["B", "2i", 0.2328, 0.3674, 0.932], ["B", "2i", 0.2532, 0.8631, 0.9257], ["B", "2i", 0.4165, 0.4451, 0.6478], ["B", "2i", 0.4184, 0.1189, 0.0344], ["B", "2i", 0.4239, 0.6253, 0.0346], ["B", "2i", 0.4251, 0.9444, 0.6487], ["B", "2i", 0.4297, 0.7249, 0.3384], ["B", "2i", 0.431, 0.2268, 0.3397], ["B", "2i", 0.4791, 0.3731, 0.8033], ["B", "2i", 0.4978, 0.1275, 0.1992], ["O", "2i", 0.0455, 0.3628, 0.1416], ["O", "2i", 0.0495, 0.8474, 0.1429], ["O", "2i", 0.0704, 0.8541, 0.9475], ["O", "2i", 0.0718, 0.5944, 0.4251], ["O", "2i", 0.0781, 0.0927, 0.4229], ["O", "2i", 0.0804, 0.3062, 0.963], ["O", "2i", 0.0959, 0.9496, 0.2626], ["O", "2i", 0.1057, 0.45, 0.2699], ["O", "2i", 0.1167, 0.4602, 0.9514], ["O", "2i", 0.1481, 0.6542, 0.7271], ["O", "2i", 0.1618, 0.1524, 0.731], ["O", "2i", 0.1637, 0.197, 0.5353], ["O", "2i", 0.1713, 0.7014, 0.5326], ["O", "2i", 0.2299, 0.7291, 0.3744], ["O", "2i", 0.2335, 0.2306, 0.3796], ["O", "2i", 0.2888, 0.6241, 0.9712], ["O", "2i", 0.2939, 0.117, 0.9666], ["O", "2i", 0.2939, 0.3541, 0.84], ["O", "2i", 0.3095, 0.8564, 0.8363], ["O", "2i", 0.3438, 0.5227, 0.5926], ["O", "2i", 0.3489, 0.0215, 0.5949], ["O", "2i", 0.373, 0.1035, 0.1245], ["O", "2i", 0.3898, 0.5997, 0.1251], ["O", "2i", 0.3916, 0.869, 0.9908], ["O", "2i", 0.3989, 0.3515, 0.9935], ["O", "2i", 0.407, 0.2103, 0.2415], ["O", "2i", 0.4196, 0.7079, 0.2417], ["O", "2i", 0.4431, 0.8547, 0.616], ["O", "2i", 0.448, 0.356, 0.6131], ["O", "2i", 0.4587, 0.4586, 0.7366], ["O", "2i", 0.4843, 0.9577, 0.7363], ["O", "2i", 0.4966, 0.8169, 0.3523], ["O", "2i", 0.4998, 0.6813, 0.6508]]}}, "values": {"volume_Å3_per_atom": 12.62, "density_g_per_cm3": 3.72, "formation_energy_eV_per_atom": -2.874, "band_gap_eV": 7.01, "least_direct_gap_eV": 7.01, "magnetic_order": "none"}, "measured": ["The calculation began from the structure of COD 1560698 (Chen et al., Journal of Solid State Chemistry, 2016, doi:10.1016/j.jssc.2016.10.014)."], "notes_on_the_results": {"notes": ["Relaxed Ba₆Al₄(B₆O₁₃)(B₆O₁₄)(BO₃)₂: space group P-1, 114 atoms in the primitive cell, 12.62 Å³ per atom, 3.72 g/cm³", "Neighbours: Ba1 and Ba4 have 10 O at 2.68 to 3.46 Å [1 more O at 3.87 to 3.97 Å]. Ba2 has 9 O at 2.64 to 3.24 Å [1 more O at 3.50 Å]. Ba3 has 10 O (9 at 2.70 to 3.05 and 1 at 3.43 Å) [3 more O at 3.98 to 4.05 Å]. Ba5 has 9 O at 2.63 to 3.19 Å [1 more O at 3.72 Å]. Ba6 has 9 O (8 at 2.69 to 2.94 and 1 at 3.33 Å) [1 more O at 3.75 Å]. Al1 has 5 O at 1.77 to 1.97 Å. Al2, Al3 and Al4 have 4 O at 1.73 to 1.77 Å [AlO₄ tetrahedron, angles 103 to 116°]. B1, B2, B3, B4, B6, B7, B8, B9 and B10 have 3 O at 1.34 to 1.41 Å. B5, B11, B12, B13 and B14 have 4 O at 1.43 to 1.50 Å. O1, O20 and O21 have 1 B at 1.35 to 1.39 Å, 1 Al at 1.77 Å (B–O–Al 126 to 134°) and 2 Ba (1 at 2.86 to 2.99 and 1 at 3.38 to 3.43 Å). O2, O10, O11, O12 and O13 have 1 B at 1.38 to 1.41 Å, 1 Al at 1.73 to 1.75 Å (B–O–Al 130 to 138°) and 2 Ba at 2.85 to 3.33 Å. O3, O16 and O17 have 1 B at 1.34 to 1.35 Å, 1 Al at 1.75 to 1.78 Å (B–O–Al 128 to 139°) and 1 Ba at 2.85 to 2.94 Å. O4, O5, O7 and O8 have 1 B at 1.34 to 1.35 Å and 3 Ba at 2.64 to 2.99 Å. O6 has 1 B at 1.50 Å, 2 Al at 1.76 and 1.97 Å and 1 Ba at 3.24 Å. O9 has 1 B at 1.48 Å and 2 Al at 1.86 Å. O14, O15, O22, O23, O26 and O27 have 2 B at 1.36 to 1.50 Å (120 to 131° apart) and 2 Ba at 2.63 to 3.09 Å. O18, O19, O24, O25, O28, O29, O30 and O31 have 2 B at 1.36 to 1.48 Å (117 to 125° apart) and 1 Ba at 2.72 to 2.94 Å. O32 and O33 have 1 B at 1.43 to 1.44 Å, 1 Al at 1.73 to 1.74 Å (B–O–Al 136 to 137°) and 2 Ba at 2.71 to 2.78 Å. The shortest Al–Al distance is 2.86 Å, Ba–B 3.14 Å and Ba–Al 3.53 Å.", "Formation energy: −2.874 eV per atom, from bcc Ba (space group Im-3m), fcc Al (space group Fm-3m), α-rhombohedral B (space group R-3m) and O₂ molecules.", "Magnetism: no moments.", "r²SCAN had relaxed the crystal to 12.56 Å³ per atom.", "Band gap (PBE0): 7.01 eV, direct, at Γ. On this structure r²SCAN's gap is 5.11 eV, and direct."]}, "run_times": {"this_calculation": ["The learned potential PET-MAD, first guess at the structure, which DFT may not use (114 atoms): 1.8 min on 4 vCPUs (AMD EPYC).", "r²SCAN single point, 4 runs (114 atoms): from 14 s (3 k-points) to 92 s (32 k-points) on 16 vCPUs (AMD EPYC), summing to 3.9 min.", "r²SCAN relaxation (114 atoms, 8 k-points, 8 steps): 67 s on 16 vCPUs (AMD EPYC).", "PBE0 relaxation (114 atoms, 3 k-points, 8 steps): 2.7 min on 32 vCPUs (Intel Xeon).", "r²SCAN single point with band energies, 2 runs (114 atoms, 8 k-points): 50 s (bands at 7 k-points) and 73 s (bands at 42 k-points) on 16 vCPUs (AMD EPYC).", "PBE0 single point (114 atoms, 3 k-points): 28 s on 32 vCPUs (AMD EPYC).", "Together these used 3.7 vCPU-hours."]}}